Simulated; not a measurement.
{"formula": "Ti5VAu2", "space_group": "P-4m2", "property": "relaxed structure and formation energy", "method": {"name": "r²SCAN", "program": "our DFT code", "known_error": "On magnetic metals in our tests, it missed measured formation enthalpies by 0.08 eV per atom and volumes by 2% on average. Its competing phases and elements may have used one too. Put on one zero, their energies agreed within 0.13 meV per atom in nine of ten, but about one magnetic run in fifty ended in another state."}, "notes": ["A learned potential took the relaxation's first steps, and DFT finished it. No distortion of lower symmetry was looked for, except any that an order of spins or orbitals brings, so the crystal may be unstable against one.", "The values with spin–orbit coupling rest on a further run, with no atom moved and the spins started along c. All the others leave it out. In our tests on six compounds, our DFT code and VASP differed by 0.01 eV per atom on average in the coupling's effect on the formation energy.", "The hull is built from a list of measured and predicted phases of these elements, in the same method. Most of those were relaxed by a learned potential and then loosely by DFT, which in a few left the potential's cell as it was.", "In our tests the cohesive energies of 22 transition metals missed by 0.4 eV per atom on average, and a compound carries its elements' errors in proportion.", "The states at the Fermi level are averaged over about 0.1 eV.", "A label such as Ti1 counts that element's sites, in the structure's order.", "The formation energy is relative to ω-Ti (lower in r²SCAN than its usual form), bcc V and fcc Au.", "Our list of phases has no other structure of this formula, so none was compared.", "r²SCAN can give a metal moments that are too large, or that the real one lacks, and can choose the wrong order."], "values": {"formation_energy_eV_per_atom": -0.359, "energy_above_hull_meV_per_atom": 0, "cohesive_energy_eV_per_atom": 4.73, "band_gap_eV": 0.0, "states_at_fermi_level_per_eV_per_atom": 0.65, "unenhanced_sommerfeld_coefficient_mJ_per_K2_per_mol_of_atoms": 1.53, "density_g_per_cm3": 8.78, "volume_Å3_per_atom": 16.18, "magnetic_order": "antiferromagnetic", "kind_of_order_is_decided_in_this_method": true, "net_moment_μB_per_formula_unit": 0.0, "formation_energy_with_spin_orbit_eV_per_atom": -0.396, "band_gap_with_spin_orbit_eV": 0.0, "states_at_fermi_level_with_spin_orbit_per_eV_per_atom": 0.66, "dimensions_of_bonding": 3, "is_polar": false, "nearest_neighbours_Å": {"Ti–Ti": 2.49, "Ti–V": 2.54, "Ti–Au": 2.81}, "neighbours": {"Ti1": "2 V at 2.54 Å (180° apart), 4 Au at 2.81 Å and 8 Ti at 3.10 Å", "Ti2": "8 Ti (2 at 2.49 to 2.55 and 6 at 3.05 to 3.18 Å), 4 Au at 2.83 Å and 2 V at 3.07 Å", "V": "10 Ti (2 at 2.54 and 8 at 3.07 Å) and 4 Au at 2.84 Å", "Au": "10 Ti (2 at 2.81 and 8 at 2.83 Å) and 2 V at 2.84 Å [icosahedron]"}, "lowest_mixture_of_other_formulas": [{"formula": "Ti3Au", "space_group": "Pm-3n", "share_of_atoms": 0.75, "formation_energy_eV_per_atom": -0.387, "structure_is_from": "the Materials Project"}, {"formula": "TiAu", "space_group": "Pmma", "share_of_atoms": 0.125, "formation_energy_eV_per_atom": -0.478, "structure_is_from": "the Materials Project"}, {"formula": "V", "share_of_atoms": 0.125}], "energy_above_that_mixture_meV_per_atom": -9}, "structure": {"cell": {"a": 5.044, "c": 5.088}, "sites": [["Ti", "1a", 0, 0, 0], ["Ti", "4k", 0.2473, 0.5, 0.258], ["V", "1d", 0, 0, 0.5], ["Au", "2g", 0, 0.5, 0.7579]], "relaxed_in": "r²SCAN", "before_relaxation": {"source": "a calculated one from the Open Quantum Materials Database", "space_group": "P-4m2", "cell": {"a": 5.04, "c": 5.034}, "sites": [["Ti", "1a", 0, 0, 0], ["Ti", "4k", 0.248, 0.5, 0.2541], ["V", "1d", 0, 0, 0.5], ["Au", "2g", 0, 0.5, 0.7515]]}}, "notes_on_the_results": {"notes": ["The relaxed crystal is itself among the listed phases, one from OQMD."]}, "run_times": {"relaxation_and_ground_state": ["The learned potential PET-OMat, first guess at the structure, which DFT may not use (8 atoms): 12 s on 4 vCPUs (AMD EPYC).", "Our DFT code, r²SCAN single point, 8 runs: from 12 s (8 atoms, 320 k-points, light settings) to 62 s (8 atoms, 686 k-points, spin-polarised) on 4 vCPUs (AMD EPYC), summing to 3.9 min.", "Our DFT code, r²SCAN single point, 6 runs (16 atoms, spin-polarised): from 17 s (196 k-points, light settings) to 52 s (350 k-points) on 16 vCPUs (AMD EPYC), summing to 3.0 min.", "Our DFT code, r²SCAN relaxation, 2 runs (spin-polarised, 5 steps): 20 s (8 atoms, 288 k-points) and 60 s (16 atoms, 144 k-points) on 16 vCPUs (AMD EPYC).", "Our DFT code, r²SCAN single point with band energies (16 atoms, 350 k-points, bands at 154 k-points, spin-polarised): 1.8 min on 16 vCPUs (AMD EPYC).", "Our DFT code, r²SCAN single point with density of states (16 atoms, 64 k-points, 512-point k-mesh for the density of states, spin-polarised): 41 s on 16 vCPUs (AMD EPYC).", "Our DFT code, r²SCAN+SOC single point with density of states (16 atoms, 64 k-points, 512-point k-mesh for the density of states): 6.2 min on 16 vCPUs (AMD EPYC).", "Together these used 3.8 vCPU-hours."]}}